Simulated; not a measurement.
{"formula": "BaTe2F10", "space_group": "C2/c", "property": "electric field gradients and quadrupole couplings", "method": {"name": "r²SCAN+rVV10", "program": "dft", "known_error": "In our tests on 74 crystals, 83 quadrupole couplings of various elements lay typically 10% from the measured ones, and within 25% four times in five, though small ones can be far off."}, "notes": ["The gradients are for atoms at rest. Vzz is the tensor's principal value of largest size. A coupling is the size of eQVzz/h, for the isotope's tabulated quadrupole moment Q (Stone, IAEA, INDC(NDS)-0833, 2021). A site's number counts its element's sites in the structure's order.", "Spin–orbit coupling is left out, which can move the gradients at and beside Te. In our tests it moved some heavy elements' by next to nothing, and Bi's in Bi₂Se₃ by over half.", "The remaining notes are on the crystal's structure and ground state.", "The gap of a halide in r²SCAN+rVV10 is typically 25 to 35% too narrow, by our tests."], "values": {"sites": {"Ba": {"Vzz_1e21_V_per_m2": 6.27, "asymmetry": 0.64, "Vzz_axis": "at 74° to its shortest bond (to F)", "isotope": "137Ba", "quadrupole_coupling_size_MHz": 35.8, "highest_NQR_line_MHz": 19.0}, "Te": {"Vzz_1e21_V_per_m2": -35.7, "asymmetry": 0.02}, "F1": {"Vzz_1e21_V_per_m2": 17.3, "asymmetry": 0.18}, "F2": {"Vzz_1e21_V_per_m2": 10.9, "asymmetry": 0.37}, "F3": {"Vzz_1e21_V_per_m2": 13.8, "asymmetry": 0.1}, "F4": {"Vzz_1e21_V_per_m2": 11.1, "asymmetry": 0.2}, "F5": {"Vzz_1e21_V_per_m2": 14.1, "asymmetry": 0.14}}}, "structure": {"cell": {"a": 17.112, "b": 4.816, "c": 9.992, "beta": 111.54}, "sites": [["Ba", "4e", 0, 0.04, 0.25], ["Te", "8f", 0.1606, 0.452, 0.5642], ["F", "8f", 0.061, 0.2538, 0.555], ["F", "8f", 0.0737, 0.4389, 0.8695], ["F", "8f", 0.1094, 0.2747, 0.1522], ["F", "8f", 0.1676, 0.0968, 0.4625], ["F", "8f", 0.2024, 0.2612, 0.7485]], "relaxed_in": "r²SCAN+rVV10", "starting_structure": "a calculated one from the Materials Project"}, "ground_state": {"method": "r²SCAN+rVV10", "program": "dft", "energy_above_hull_meV_per_atom": 0, "magnetic_order": "none"}, "run_times": {"this_property": ["r²SCAN+rVV10 single point with electric field gradients (26 atoms, 108 k-points): 16 s on 16 vCPUs (AMD EPYC)."]}}